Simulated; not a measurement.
{"property": "binding of a point defect to a dislocation", "host": "SiC", "host_structure": "zinc-blende", "dislocation": "30° Shockley partial", "burgers_vector": "1/6⟨112⟩, 1.78 Å long", "line": "⟨110⟩", "glide_plane": "{111}", "core": "Si core", "form": "glide set, with its core atoms paired along the line", "defect": "Nb in place of Si", "series": ["Substitutes for Si, and its vacancy, at the 30° Shockley partial (Si core) in 3C-SiC, by defect", "Nb in place of Si at the dislocations of 3C-SiC, by dislocation"], "definition": "The defect's energy in the perfect crystal less that at its best place found at the core, each over the same cell without it, so that a positive value means attraction. The defect is defined by the atoms added and removed, and may take any shape. The main value has the Fermi level at the middle of each method's own gap, and on each side the charge that HSE06 makes stable there, among those found. The cores' own bands keep their filling.", "cell": "A periodic cell of 576 atoms, 12.3 Å long along the line, has two straight dislocations of opposite sign, joined by a ribbon of intrinsic stacking fault. Each lies 15 Å from the nearest other, and the cell was strained to cancel its mean stress, except along the line. The two cores are chemically unlike. One dislocation takes the defect.", "method": "Plane-wave PAW DFT in our DFT code, at 0 K, with no vibrations or spin–orbit coupling. Every run has a cutoff of 330 eV (the middle of its fade, and below the program's default for many elements) and Gaussian smearing of 0.01 eV. r²SCAN relaxed the structures, at its own lattice. The values in HSE06 and a dielectric-dependent r²SCAN hybrid (15.3% exact exchange, which is 1/ε∞ in r²SCAN) are single points on those. Each supercell's energy follows our DFT code's search for lower electronic states, magnetic ones included. The reference is a perfect supercell of 576 atoms with the same length along the line. Forces are under 0.02 eV/Å, at the k-point (¼, ¼, ¼). Charged cells have Kumagai and Oba's correction, with r²SCAN's static permittivity (a mean of 9.8), and the two cells are aligned by the potential at the atoms farthest from the cores. A charge counts only where our own test finds its carriers bound to the defect, and not spread through the cell or along a core. A carrier that only a hybrid's own relaxation would trap is missed.", "search": "At the core the learned potential PET-MAD made 62 relaxations, from unlike sites and from random leaps. At each charge of the main search another learned potential relaxed 41 starts. DFT relaxed 14 structures: the lowest of those and some sites picked for their strain or bonding, and at other charges its own lowest and some with a bond opened. The perfect crystal was searched likewise, with 3 in DFT.", "known_errors": "This kind of calculation missed its small check against measurements. In Si, r²SCAN binds neutral O 44% and neutral B 90% more strongly than measured, and neutral Au 53% more weakly, though measurements average over sites. A weaker check of sites, mostly against images of nitride alloys, passed with 9 of 10: in eight cases in GaN, AlN and diamond (four from one experiment) r²SCAN puts the solute on the observed side of the core, as its size alone would, and in GaN it picks the dislocation that gathers more Al, but not the one that gathers more Mg. Binding energies in other hosts, and the charge levels, are unchecked. In 15 repeats, a cell with 1.8 times the atoms changed r²SCAN's binding by 0.025 eV (3%) on average, and by up to 0.08 eV (20%) for a charged dopant in GaAs. In 5, a longer line changed it by 0.016 eV (1%) on average. In 29 random cases, two searches from different seeds, one twice as wide and neither with exchanges of atoms, gave main values within 0.05 eV in 25. For a vacancy and an interstitial in SiC they differed by 0.6 and 0.7 eV (19 and 66%). In 6 cases the energy at some charge differed by over 0.1 eV, so the other charges and the levels are less sure. On 67 bindings in 14 semiconductors, r²SCAN in VASP differed by 0.024 eV (2%) on average, and at most by 0.18 eV (43%), for Cu in InP. That leaves out five in which VASP ended in another spin state, and those in which it gave no value. In 58 tests of r²SCAN, PBEsol and RPBE on small cells, these settings gave forces within 0.5% of those at 600 eV with the default cores.", "charge": {"at_the_core": 1, "in_the_perfect_crystal": 1}, "binding_energy_eV": {"r²SCAN": 0.73, "HSE06": 0.71, "dielectric-dependent r²SCAN hybrid": 0.75}, "agreement": "All find attraction. They span 0.04 eV, or 5% of their mean size.", "by_charge": {"+1": {"r²SCAN at the core": "4 C at 2.03–2.08 Å, 0.0 μB", "r²SCAN in the perfect crystal": "4 C at 2.02 Å, 0.0 μB", "binding_eV": {"r²SCAN": 0.73, "HSE06": 0.71}}, "0": {"r²SCAN at the core": "4 C at 2.08–2.12 Å, 1.0 μB", "r²SCAN in the perfect crystal": "leaves electrons in a band"}, "−1": {"r²SCAN at the core": "leaves electrons in a band", "r²SCAN in the perfect crystal": "leaves electrons in a band"}}, "charge_levels": {"about": "Transitions between the charges that count, in eV above the perfect crystal's valence edge, so with no shallow, hydrogen-like ones. HSE06 has only the charges that r²SCAN makes stable in or near its gap, at the core or in the crystal. The core's are given only within the window in which the clean core stays neutral, as judged by the clean array's bands and by opening a bond to trap two carriers.", "r²SCAN": {"crystal's_gap": 1.72, "in_the_perfect_crystal": "none found", "window": [0.49, 1.72], "at_the_core": {"+1/0": 1.47}, "binding_eV_with_the_Fermi_level_at_the_window's_ends": [0.73, 0.98]}, "HSE06": {"crystal's_gap": 2.23, "in_the_perfect_crystal": "none found", "window": [0.77, 2.23], "at_the_core": {"+1/0": 1.78}, "binding_eV_with_the_Fermi_level_at_the_window's_ends": [0.71, 1.16]}}, "structures_in_r²SCAN": {"about": "Of the main states. Atoms are given in Å from the guest, with z along the line, and at the core y normal to {111}. The crystal's nearest neighbours are 1.89 Å apart. A Löwdin charge depends on its basis, and suits only a comparison of the two places.", "clean_core": {"period_ang": 6.16, "in_6.16_ang_of_line": {"rings_of_3_4_5_or_7_atoms": {"5": 3}, "atoms_without_their_four_usual_neighbours": {"Si bonded to 3 C and 1 Si": 2}}, "shortest_and_longest_bonds_ang": {"Si–C": [1.84, 2.0], "Si–Si": [2.37, 2.37]}, "least_and_greatest_bond_angle_deg": [91, 124]}, "at_the_core": {"ang_from_the_core's_middle": 2.5, "side": "away from the extra half-plane (stretched)", "clean_site's_Voronoi_volume_percent_over_the_crystal's": 5.8, "clean_site's_neighbours": {"C": 4}, "electron's_potential_energy_at_the_clean_site_over_the_far_atoms'_eV": -0.3, "nearest_atoms": "4 C at 2.03–2.08 Å", "ang_off_its_site": 0.06, "host_atoms_that_moved_over_0.3_bonds": 0, "Lowdin_charge_e": 1.23, "moment_added_to_the_cell_muB": 0.0, "charge_correction_eV": 0.11, "atoms": ["Nb 0.00 0.00 0.00", "C 0.25 1.98 0.36", "C 1.01 -0.74 -1.61", "C 1.05 -0.70 1.61", "C -1.94 -0.66 -0.39", "Si -2.81 0.00 1.12", "Si 1.19 2.51 -1.22", "Si 0.10 -0.02 3.11", "Si 0.07 -0.04 -3.12", "Si 0.94 -2.61 1.46", "Si -1.82 -2.57 -0.29", "Si 2.82 -0.05 -1.47", "Si -1.39 2.72 0.97", "Si 0.93 -2.63 -1.64", "Si 2.84 -0.05 1.63", "C -1.75 -0.59 2.73", "C 0.32 1.82 -2.75", "Si 1.23 2.53 1.90"]}, "in_the_perfect_crystal": {"nearest_atoms": "4 C at 2.02 Å", "ang_off_its_site": 0.0, "host_atoms_that_moved_over_0.3_bonds": 0, "Lowdin_charge_e": 1.21, "moment_added_to_the_cell_muB": 0.0, "charge_correction_eV": 0.11, "atoms": ["Nb 0.00 0.00 0.00", "C 0.96 -0.68 1.65", "C 0.96 -0.68 -1.65", "C 0.00 2.02 0.00", "C -1.91 -0.68 0.00", "Si -0.01 0.01 -3.13", "Si -0.01 0.01 3.13", "Si -0.91 2.55 -1.57", "Si -2.71 0.01 -1.57", "Si -0.91 2.55 1.57", "Si -2.71 0.01 1.57", "Si 1.82 2.55 0.00", "Si -1.80 -2.56 0.00", "Si 2.72 0.00 -1.56", "Si 2.72 0.00 1.56", "Si 0.90 -2.57 -1.56", "Si 0.90 -2.57 1.56"]}}, "run_times": ["r²SCAN relaxation of the host alone in the dipole's cell, with a search for lower electronic states, in our DFT code (576 atoms): 290 s on 16 vCPUs (AMD EPYC).", "a search of a defect's sites and shapes, with the learned potential PET-MAD, 2 runs (576 atoms): 253 to 295 s each on 16 vCPUs (AMD EPYC, Intel Xeon).", "r²SCAN relaxation of the defect in the dipole's cell, with a search for lower electronic states, in our DFT code, 14 runs (576 atoms): 23 to 89 s each on one H100.", "relaxations with a learned potential, and not DFT, 6 runs (576 atoms): 4 to 9 s each on one shared H100.", "HSE06 single point of the defect in the dipole's cell, with a search for lower electronic states, in our DFT code, 2 runs (576 atoms): 33 to 68 s each on one H100.", "HSE06 single point of the host alone in the dipole's cell, with a search for lower electronic states, in our DFT code (576 atoms): 27 s on one H200.", "r²SCAN relaxation of carriers that the clean core traps, in the dipole's cell, with a search for lower electronic states, in our DFT code, 2 runs (576 atoms): 298 to 303 s each on 16 vCPUs (AMD EPYC).", "HSE06 single point of carriers that the clean core traps, in the dipole's cell, with a search for lower electronic states, in our DFT code (576 atoms): 28 s on one H200.", "dielectric-dependent r²SCAN hybrid single point of the defect in the dipole's cell, with a search for lower electronic states, in our DFT code (576 atoms): 43 s on one H100.", "dielectric-dependent r²SCAN hybrid single point of the host alone in the dipole's cell, with a search for lower electronic states, in our DFT code (576 atoms): 38 s on one H200.", "r²SCAN relaxation of the host alone in the perfect supercell, with a search for lower electronic states, in our DFT code (576 atoms): 245 s on 16 vCPUs (AMD EPYC).", "r²SCAN relaxation of the defect in the perfect supercell, with a search for lower electronic states, in our DFT code, 3 runs (576 atoms): 23 to 43 s each on one H100.", "HSE06 single point of the defect in the perfect supercell, with a search for lower electronic states, in our DFT code (576 atoms): 33 s on one H100.", "HSE06 single point of the host alone in the perfect supercell, with a search for lower electronic states, in our DFT code (576 atoms): 29 s on one H200.", "dielectric-dependent r²SCAN hybrid single point of the defect in the perfect supercell, with a search for lower electronic states, in our DFT code (576 atoms): 42 s on one H100.", "dielectric-dependent r²SCAN hybrid single point of the host alone in the perfect supercell, with a search for lower electronic states, in our DFT code (576 atoms): 36 s on one H200."]}